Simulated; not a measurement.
{"formula": "Eu2Be2SiO7", "space_group": "P-42_1m", "property": "magnetic ground state among collinear orders", "method": {"name": "r²SCAN", "program": "dft", "known_error": "On compounds whose moments are Eu's in our tests, it told rightly whether a magnet has a net moment or is an antiferromagnet in 40 of 65, gave a net moment to 25 of the 51 antiferromagnets, and gave moments to all 6 that have no magnetic order. Its competing phases and elements may have used any of our builds. Put on one zero, their energies agreed within 0.13 meV per atom in nine of ten, but about one magnetic run in fifty ended in another state."}, "notes": ["The moments are spins alone, and a site's is that within a sphere whose radius is about 0.4 of its atom's shortest bond.", "A label such as O2 counts that element's sites, in the structure's order.", "r²SCAN puts Eu's filled 4f levels too high, which narrows the gap of a compound of divalent Eu or closes it, and its volume can be 5% too small. It also binds trivalent Eu too weakly, by about 0.6 eV for each Eu atom beyond its usual error, in our test against measurement.", "Beside the open 4f shell of trivalent Ce, Eu or Yb, the gap in r²SCAN usually opens at the 4f levels, and was 4 to 8 times too narrow in our tests on five oxides."], "caution": "Some of these results are doubtful; see the notes after them.", "values": {"magnetic_order": "ferromagnetic", "kind_of_order_is_decided_in_this_method": false, "net_moment_μB_per_formula_unit": 12.0, "magnetisation_T": 1.06, "site_moments_μB": {"Eu": 5.96, "O2": -0.08}, "list_of_orders": [{"order": "parallel spins", "energy_meV_per_magnetic_atom": 0}, {"order": "spins opposed in none of the Eu–Eu pairs at 3.35 Å, none at 3.92 Å and all at 4.83 Å", "energy_meV_per_magnetic_atom": 0.8}, {"order": "spins opposed in half of the Eu–Eu pairs at 3.35 Å, half at 3.92 Å and none at 4.83 Å", "energy_meV_per_magnetic_atom": 2.5}, {"order": "spins opposed in none of the Eu–Eu pairs at 3.35 Å, half at 3.92 Å and all at 4.83 Å", "energy_meV_per_magnetic_atom": 3.4}, {"order": "spins opposed in all of the Eu–Eu pairs at 3.35 Å, half at 3.92 Å and none at 4.83 Å", "energy_meV_per_magnetic_atom": 3.6}]}, "structure": {"cell": {"a": 7.378, "c": 4.833}, "sites": [["Eu", "4e", 0.1604, 0.6604, 0.4941], ["Be", "4e", 0.3639, 0.8639, 0.0396], ["Si", "2a", 0, 0, 0], ["O", "2c", 0, 0.5, 0.8267], ["O", "4e", 0.3587, 0.8587, 0.711], ["O", "8f", 0.0802, 0.1631, 0.8073]], "relaxed_in": "r²SCAN", "starting_structure": "a calculated one from the Alexandria database"}, "ground_state": {"method": "r²SCAN", "program": "dft", "energy_above_hull_meV_per_atom": 0}, "notes_on_the_results": {"notes": ["By their coarse meshes of k-points, the list's energies can be several meV off.", "Its Eu has a moment of about 6 μB, which marks it as trivalent, or nearly so. The real trivalent ion has no moment in its ground state, since its orbital moment, which is left out here, cancels its spin. r²SCAN also puts its one empty majority-spin 4f level at or just above the Fermi level, which closes any real gap or makes it far too narrow.", "The magnetic order is undecided, since the lowest states are too close to rank with confidence. One of them has a net moment of 6.0 μB per formula unit, and the values are for another.", "This is the lowest state found from 12 collinear starts. The list's distances and energies, per Eu, are from rougher runs with fewer k-points, on the structure relaxed from parallel spins. With the two compared states relaxed and with the full k-points, the best other state (spins opposed in half of the pairs at 3.35 Å, half at 3.92 Å and none at 4.83 Å) lies 0.1 meV per Eu higher. The gap depends on the order: in r²SCAN and on the same k-points, another state, with a net moment of 6.0 μB per formula unit, has a gap that is 0.30 eV wider. The list leaves out further states, from +3.4 up."]}}